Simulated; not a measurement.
{"formula": "VRh", "space_group": "Cmmm", "property": "vacancy", "of": {"defect": "Rh vacancy", "charge": 0}, "method": {"name": "r²SCAN supercell, relaxed in a fixed cell", "program": "dft", "known_error": "In 25 pure metals the vacancy's energy was 0.3 eV from the measured one on average and up to 1.1 eV off; no alloy or metallic compound was checked, and of magnetic compounds only two oxides, whose O vacancies were 0.3 and 0.9 eV too high."}, "notes": ["It is in an antiferromagnetic supercell of 64 atoms that repeats every 10.4 Å.", "In the compound the chemical potential of Rh is at most its element's, and wherever it is lower, the vacancy costs less by as much."], "caution": "The crystal's structure or ground state is in some doubt; see the notes after the results.", "values": {"formation_energy_with_its_atom_put_in_its_element_eV": 3.07, "the_same_with_no_atom_moved_eV": 3.35, "element_as": "fcc Rh (space group Fm-3m)", "change_of_net_moment_muB": 0.0}, "structure": {"cell": {"a": 5.744, "b": 6.7, "c": 2.793}, "sites": [["V", "4g", 0.2055, 0, 0], ["Rh", "4j", 0, 0.2836, 0.5]], "relaxed_in": "r²SCAN", "starting_structure": "a calculated one from the Materials Project"}, "ground_state": {"method": "r²SCAN", "program": "dft", "energy_above_hull_meV_per_atom": 0, "magnetic_order": "antiferromagnetic", "kind_of_order_is_decided_in_this_method": false}, "notes_on_the_results": {"notes": ["Relaxing moves the nearest atoms: 8 V by 0.09 Å inwards on average; 5 Rh by 0.02 Å outwards on average.", "A learned potential (PET-OMat) gave DFT its first guess, and found no other low minimum by pushing the atoms around this vacancy.", "The remaining notes are on the crystal's structure and ground state.", "The magnetic order is undecided, since the lowest states are too close to rank with confidence. DFT often gives a metal weak moments that the real one lacks, so this one's may not be real."]}, "run_times": {"this_property": ["The learned potential PET-OMat, relaxations of a supercell with a vacancy (63 atoms, 1 defect position): 19 s on 16 vCPUs (AMD EPYC).", "r²SCAN relaxation in a fixed cell, 2 runs (16 k-points, spin-polarised, 4 steps): 2.1 min (64 atoms) and 2.3 min (63 atoms) on 16 vCPUs (AMD EPYC).", "r²SCAN single point, 2 runs (spin-polarised): 16 s (4 atoms, 3,072 k-points) and 82 s (63 atoms, 16 k-points) on 16 vCPUs (AMD EPYC).", "r²SCAN single point (4 atoms, 256 k-points, spin-polarised): 11 s on 4 vCPUs (AMD EPYC).", "r²SCAN single point (63 atoms, 192 k-points, spin-polarised): 6.4 min on 32 vCPUs (AMD EPYC).", "Together these used 5.1 vCPU-hours.", "Its runs, timed or not, include those on the perfect crystal, but not any shared ones behind its element's energy."]}}